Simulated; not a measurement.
{"formula": "SrPt4Ge12", "space_group": "Im-3", "property": "optical response and colour of a metal", "method": {"name": "r²SCAN", "program": "dft", "known_error": "In our tests on 21 metals, its reflectance near 633 nm missed the measured one by 4 percentage points in the median, but by 19 to 28 in copper, TiN and AuAl₂, and in an earlier test by 38 in VN."}, "notes": ["The spectrum is that of independent particles, without local fields or spin–orbit coupling. The free electrons' damping isn't calculated, but taken as 0.1 eV. The transitions between bands are smeared by 0.1 eV, and their lifetimes, which would smooth peaks and dips, are left out.", "A reflectance is a flat surface's at normal incidence, and the colour is that of its mirror reflection in daylight. They and ε are means over polarisations. The film is free-standing and has that mean ε, and the sunlight is AM1.5G. The sphere is far smaller than the wavelength, and a value for a range is a mean over photon energy. The dip is the lowest clear local minimum from 390 to 750 nm, and its place is only rough.", "The lowest plasmon is taken as the first energy at which ε₁ rises through zero with an ε₂ under 2, or under 5 if that zero is sharp. The strongest peak of energy loss can lie far higher. Over 8 eV ε₁ often grazes zero, so the plasmon can be many eV wide, and another zero could have counted. Its energy hasn't been tested against measurement."], "structure": {"cell": {"a": 8.682}, "sites": [["Sr", "2a", 0, 0, 0], ["Pt", "8c", 0.25, 0.25, 0.25], ["Ge", "24g", 0, 0.1504, 0.3551]], "relaxed_in": "r²SCAN", "starting_structure": "a calculated one from the Materials Cloud three-dimensional crystals database, as copied in the data set Massive Atomic Diversity"}, "values": {"unscreened_plasma_energy_of_free_electrons_eV": 3.51, "lowest_plasmon_eV": 17.54, "interband_onset_eV": null, "reflectance_percent": {"450 nm": 50, "550 nm": 44, "633 nm": 46, "650 nm": 49}, "permittivity_at_633_nm": {"ε1": -0.91, "ε2": 12}, "dip_in_reflectance": {"wavelength_nm": 600, "reflectance_percent": 43}, "interband_ε2": {"0.5 eV": 135, "0.75 eV": 73, "1 eV": 59, "1.25 eV": 30, "1.5 eV": 14, "2 eV": 12, "3 eV": 18, "5 eV": 8.1}, "plasmonic_quality_−ε1/ε2_at_633_nm": 0.08, "colour_CIELAB": {"L*": 73, "a*": 2, "b*": -5, "C*": 5}, "sunlight_absorbed_by_an_opaque_piece_percent": 37, "daylight_through_a_10_nm_film_percent": 31, "absorption_of_a_small_sphere_in_water_um2_per_um3": {"400 to 700 nm": 15, "700 to 1350 nm": 5.3}, "mean_interband_ε2_from_800_to_2500_nm": 56}, "ground_state": {"method": "r²SCAN", "program": "dft", "energy_above_hull_meV_per_atom": 21, "magnetic_order": "none"}, "notes_on_the_results": {"notes": ["The mean ε₁ first rises through zero at 1.99 eV, but with an ε₂ of 12 that is too damped to count as a plasmon. The lowest zero that is sharp, or has little loss, is the plasmon at 17.54 eV.", "Up to 8 eV, the mean ε₂ of the transitions between bands has a local peak of 19 at 2.8 eV. It is already over 1 at 0.3 eV, the lowest energy that is looked at, so no onset is given. A clear window, in which it stays under 1 just above the plasmon, is looked for only where the plasmon lies under 5 eV.", "Between 0.5 and 5 eV, a small sphere of it in water absorbs with its most prominent peak at 1.95 eV, where its cross-section for each volume is 17 μm² per μm³ and ε is −1.1 + 12i. By 5 eV that cross-section has risen further, to 64. The sphere's plasmon needs ε₁ near −3.5 and a small ε₂."]}, "run_times": {"this_property": ["r²SCAN single point with independent-particle optics (17 atoms, 6×6×6 k-mesh, 120 empty bands): 28 min on 4 vCPUs (AMD EPYC)."]}}